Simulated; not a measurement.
{"formula": "Zr4AgIn", "space_group": "Cmmm", "property": "plasma frequency and Fermi velocity", "method": {"name": "r²SCAN", "program": "The DFT code and BoltzTraP2 26.3.1", "known_error": "In our tests on 28 metals, its plasma frequencies missed the measured ones by 13% in the median and were mostly too high, most of all in the magnets Fe and FeSn, at 1.7 and 2.6 times the measured."}, "notes": ["BoltzTraP2 interpolated the bands from 1782 irreducible k-points. The sums over the Fermi surface are at 300 K, without spin–orbit coupling. The plasma frequency is Drude's, unscreened. All electrons are taken to have one mean free path λ, which isn't calculated. Correlations that make electrons heavier are left out."], "values": {"plasma_frequency_eV": 3.68, "rms_fermi_velocity_1e5_m_per_s": 3.4, "resistivity_times_mean_free_path_1e-16_ohm_m2": 14.3, "lowest_plasma_frequency_eV": 3.13, "highest_plasma_frequency_eV": 3.96, "resistivity_times_mean_free_path_along_best_axis_1e-16_ohm_m2": 12.0, "resistivity_times_mean_free_path_along_worst_axis_1e-16_ohm_m2": 22.7}, "structure": {"cell": {"a": 4.375, "b": 13.695, "c": 4.367}, "sites": [["Zr", "4i", 0, 0.3335, 0], ["Zr", "4j", 0, 0.1651, 0.5], ["Ag", "2a", 0, 0, 0], ["In", "2c", 0.5, 0, 0.5]], "relaxed_in": "r²SCAN", "starting_structure": "a calculated one from the Alexandria database"}, "ground_state": {"method": "r²SCAN", "program": "dft", "energy_above_hull_meV_per_atom": 68, "magnetic_order": "none"}, "notes_on_the_results": {"notes": ["The plasma frequency is 3.96 eV along c, 3.88 along a and 3.13 along b, with a root mean square of 3.68. On their own k-mesh, these sums have 0.98 states per eV and atom at the Fermi level.", "The resistivity times λ is 12.0 × 10⁻¹⁶ Ω m² along c, 12.2 along a and 22.7 along b, with a harmonic mean of 14.3."]}, "run_times": {"this_property": ["r²SCAN single point with band energies (6 atoms, 324 k-points, bands at 116 k-points): 19 s on 4 vCPUs (AMD EPYC).", "r²SCAN single point with band energies, 6 runs (6 atoms, 324 k-points): from 8 s (bands at 264 k-points) to 19 s (bands at 1,782 k-points) on 16 vCPUs (AMD EPYC), summing to 67 s.", "BoltzTraP2, band interpolation and Boltzmann transport, 4 runs (6 atoms, 8 bands): from 4 s (116 irreducible k-points) to 17 s (1,782 irreducible k-points) on 4 vCPUs (AMD EPYC), summing to 31 s.", "Together these used 21 vCPU-minutes."]}}